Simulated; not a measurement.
{"formula": "Rb2USe2Br2", "space_group": "I4/mmm", "property": "band gap", "method": {"name": "HSE06, without phonons or spin–orbit coupling", "program": "dft", "known_error": "We have no test on such magnets, and in our tests on four magnetic dioxides of actinides HSE06 missed the measured gap by 0.3 eV on average."}, "notes": ["Whether the gap is direct is judged in the zone of the magnetic cell, which is twice as large as the crystal's primitive cell and folds its bands.", "Spin–orbit coupling, which is left out, splits a partly filled f shell, and may change this gap markedly.", "The remaining notes are on the crystal's structure and ground state.", "A partly filled 5f shell has several states in r²SCAN, and a calculation can end in one that is up to 0.1 eV per atom above the lowest, with another gap and another ranking of the magnetic orders.", "The ground state's moments on uranium are the spins alone, without the orbital moments that spin–orbit coupling brings. The real moments on uranium, and their order, may be quite different, or they may vanish.", "r²SCAN puts the filled 5f levels of uranium too high and the empty ones too low, so the real gap may be much wider than r²SCAN's.", "r²SCAN+rVV10 can choose the wrong magnetic order, or give one to a crystal that really has none."], "caution": "The crystal's structure or ground state is in some doubt; see the notes after the results.", "values": {"band_gap_eV": 1.86, "gap_type": "indirect", "least_direct_gap_eV": 1.95, "band_gap_with_spin_orbit_eV": null}, "structure": {"cell": {"a": 5.506, "c": 17.242}, "sites": [["Rb", "4e", 0, 0, 0.3648], ["U", "2a", 0, 0, 0], ["Se", "4c", 0, 0.5, 0], ["Br", "4e", 0, 0, 0.1681]], "relaxed_in": "r²SCAN+rVV10", "starting_structure": "a calculated one from the Alexandria database"}, "ground_state": {"method": "r²SCAN+rVV10", "program": "dft", "energy_above_hull_meV_per_atom": 66, "band_gap_eV": 0.71, "band_gap_with_spin_orbit_eV": 0.59, "magnetic_order": "antiferromagnetic"}, "notes_on_the_results": {"notes": ["HSE06 with spin–orbit coupling isn't set up here for magnets. The change that the coupling makes in r²SCAN+rVV10 would leave a gap of 1.74 eV, but what it does to this partly filled shell there needn't hold in HSE06.", "The remaining notes are on the crystal's structure and ground state.", "In its magnetic order, a distortion strains the crystal by up to 0.4% and shifts atoms by up to 0.03 Å, which is averaged out in the structure that is given."]}, "run_times": {"this_property": ["HSE06 single point with band energies (14 atoms, 16 k-points, bands at 3 k-points, spin-polarised): 12 min on 16 vCPUs (Intel Xeon).", "HSE06 single point with band energies (14 atoms, 16 k-points, bands at 3 k-points, spin-polarised): 11 min on 32 vCPUs (Intel Xeon).", "PBEsol+U single point, 2 runs (14 atoms, 9 k-points, spin-polarised): 23 to 64 s each on 4 vCPUs (Intel Xeon).", "PBEsol+U single point (14 atoms, 9 k-points, spin-polarised): 71 s on 16 vCPUs (Intel Xeon).", "PBEsol+U search for the lowest filling of the orbitals (14 atoms, 9 k-points, spin-polarised, light settings): 6.6 min on 4 vCPUs (Intel Xeon).", "Together these used 10 vCPU-hours."]}}